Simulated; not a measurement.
{"formula": "K2BaTa2O7", "space_group": "I4/mmm", "property": "band gap", "method": {"name": "HSE06, without phonons or spin–orbit coupling, but for the values that name the coupling", "program": "dft", "known_error": "In our tests on 25 oxides of early transition metals to which it gave 2 to 4 eV, HSE06 missed the measured gap, mostly an edge of absorption, by 0.4 eV on average, and was usually too wide."}, "notes": ["The change that spin–orbit coupling makes to the gap is from HSE06 made self-consistent with it.", "Coordinates of k are in the reciprocal axes of the conventional cell."], "structure": {"cell": {"a": 4.011, "c": 21.963}, "sites": [["K", "4e", 0, 0, 0.1932], ["Ba", "2a", 0, 0, 0], ["Ta", "4e", 0, 0, 0.401], ["O", "2b", 0, 0, 0.5], ["O", "4e", 0, 0, 0.3171], ["O", "8g", 0, 0.5, 0.0916]], "relaxed_in": "r²SCAN", "starting_structure": "a calculated one, made by putting other elements into a structure from the Materials Project or the Crystallography Open Database and relaxing it with the learned potential PET-OMat"}, "values": {"band_gap_eV": 3.58, "gap_type": "indirect", "valence_top_at": "zone-boundary point k = (0.5, 0.5, 0)", "conduction_bottom_at": "Γ", "least_direct_gap_eV": 3.93, "least_direct_gap_at": "Γ", "band_gap_with_spin_orbit_eV": 3.57, "least_direct_gap_with_spin_orbit_eV": 3.85}, "ground_state": {"method": "r²SCAN", "program": "dft", "energy_above_hull_meV_per_atom": 0, "band_gap_eV": 2.58, "band_gap_with_spin_orbit_eV": 2.57, "magnetic_order": "none"}, "run_times": {"this_property": ["HSE06 single point with band energies (12 atoms, 64 k-points, bands at 2 k-points): 20 s on 16 vCPUs (AMD EPYC).", "HSE06 single point with band energies (12 atoms, 25 k-points, bands at 1 k-point): 25 s on 16 vCPUs (Intel Xeon).", "HSE06+SOC single point with band energies (12 atoms, 25 k-points, bands at 1 k-point): 82 s on 16 vCPUs (Intel Xeon).", "Together these used 34 vCPU-minutes."]}}